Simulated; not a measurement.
{"formula": "Na2RuO3", "space_group": "C2/m", "property": "refractive index and optical absorption", "method": {"name": "r²SCAN by independent particles, moved to HSE06's gap, without excitons, local fields, phonons or spin–orbit coupling", "program": "dft", "known_error": "We have no test on magnets, and in our tests on 54 other crystals with direct gaps over 1.2 eV, it missed the refractive index measured below the gap by 3% on average."}, "notes": ["The onsets share the error of HSE06's gap. In our one test on a magnet of a 4d or 5d metal HSE06's gap was about 2 eV wider than the measured one, and in 44 magnetic insulators of 3d metals it missed by 0.7 eV on average.", "The remaining notes are on the crystal's structure and ground state.", "r²SCAN can choose the wrong magnetic order, or give one to a crystal that really has none."], "caution": "Some of these results are doubtful; see the notes after them.", "structure": {"cell": {"a": 5.353, "b": 9.43, "c": 5.582, "beta": 108.99}, "sites": [["Na", "2a", 0, 0, 0], ["Na", "2d", 0, 0.5, 0.5], ["Na", "4g", 0, 0.3411, 0], ["Ru", "4h", 0, 0.1649, 0.5], ["O", "4i", 0.2047, 0, 0.7092], ["O", "8j", 0.2377, 0.1811, 0.2945]], "relaxed_in": "r²SCAN", "starting_structure": "a calculated one from the Materials Project"}, "values": {"refractive_index_at_long_wavelengths": 2.39, "electronic_permittivity": 5.72, "refractive_index_at_589_nm": 3.32, "refractive_index_at_589_nm_by_polarisation": {"nearly perpendicular to the ab plane": 2.12, "along b": 2.84, "at 7° from a": 4.52}, "birefringence_at_long_wavelengths": 0.733, "birefringence_at_589_nm": 2.402, "abbe_number": null, "onset_of_direct_absorption_at_1_per_μm_eV": 2.21, "onset_above_band_gap_eV": 0.07, "onset_of_direct_absorption_at_10_per_μm_eV": 2.21, "direct_absorption_at_589_nm_per_μm": 0, "efficiency_of_an_ideal_solar_cell_0.5_μm_thick_by_direct_absorption_percent": 17.8}, "ground_state": {"method": "r²SCAN", "program": "dft", "energy_above_hull_meV_per_atom": 0, "magnetic_order": "antiferromagnetic"}, "notes_on_the_results": {"notes": ["Every transition is moved up by 1.49 eV, which makes the least direct gap 2.21 eV, as in HSE06. The band gap in HSE06 is 2.14 eV, and without phonons nothing is absorbed between the two.", "The transition across r²SCAN's least direct gap is weak: its Kane energy 2|p|²/m is 0.15 eV, as a mean over polarisations. No transition at that point up to 3.0 eV higher has a mean Kane energy of 1 eV. But absorption is strong just above that gap, so the transition across the least direct gap doesn't describe the edge.", "Some polarisation reaches 1 per μm at 2.21 eV, and at 2.37 eV all of them do, a spread of 0.16 eV. The first polarisation lies at 5° from a and the last at 30° from c, 83° apart.", "Up to 9 eV, the mean ε₂, smoothed by 0.1 eV, has 5 peaks, of which the lowest in energy and the most prominent are 9.7 at 2.4 eV, 2.1 at 3.4 eV, 4.5 at 5.0 eV and 8.1 at 7.7 eV.", "The mean index doesn't rise from 656 nm to 486, where it is 2.85 and 2.16, so it has no Abbe number.", "Sunlight (AM1.5G) offers 11.8 mA/cm² above the band gap of 2.14 eV, of which a film 500 nm thick on a mirror, with no reflection at its front, absorbs 10.5 by direct transitions. With only the radiative loss of a perfect absorber with that gap, a film's efficiency would be 17.8%. That is as uncertain as the absorption near the edge.", "The shift exceeds the gap that it corrects, so the strength of the absorption near the edge is uncertain. Where that absorption is strong, the index is uncertain too, even at long wavelengths. In a magnet one shift for all transitions is crude, and those within an ion's own shell, which colour many such crystals, are missing.", "The remaining notes are on the crystal's structure and ground state.", "Without a U, the gap in r²SCAN of a compound with moments on an open d shell can be several times too narrow.", "The ground state leaves out spin–orbit coupling, which is strong on Ru, and can change or remove the moments, and with them the order and any gap."]}, "run_times": {"this_property": ["HSE06 single point with band energies (24 atoms, 36 k-points, bands at 8 k-points, spin-polarised): 54 s on 16 vCPUs (AMD EPYC).", "r²SCAN single point with independent-particle optics (24 atoms, 144 k-points, 187 bands, k·p interpolation between the k-points, spin-polarised): 95 s on 16 vCPUs (Intel Xeon).", "r²SCAN single point with independent-particle optics (24 atoms, 144 k-points, 1 k-point for the optics, 50 empty bands, spin-polarised): 18 s on 16 vCPUs (AMD EPYC).", "Together these used 45 vCPU-minutes."]}}